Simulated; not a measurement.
{"formula": "LuBiO4", "space_group": "P2_1/c", "property": "Seebeck coefficient against doping and temperature", "of": {"carriers": "holes"}, "method": {"name": "Boltzmann equation at a constant relaxation time, on HSE06's bands with spin–orbit coupling, as our own script fitted them to its levels and r²SCAN's", "program": "The DFT code and BoltzTraP2 26.3.1", "known_error": "In our only tests with gaps over 1 eV in r²SCAN, on three oxides and TiCoSb, whose gaps reach 2.2 eV, it fell short of all 14 measured coefficients, typically by a third."}, "notes": ["BoltzTraP2 interpolated the bands from 138 k-points that symmetry leaves distinct, and misses further points near the edges by about 4 meV.", "Each mass is that of one parabolic band with as many holes and the same conductivity or Seebeck coefficient.", "The values without an axis are for grains of all orientations side by side. In so low a symmetry the axes are the conductivity's principal ones, which are found anew at each doping and temperature.", "While one sign of carrier conducts, the coefficient depends on how the relaxation time changes with energy, and not on its length. The second set of values has scattering in proportion to the density of states, which in doped crystals missed measurements by more, nearly always falling short, and sometimes had the wrong sign.", "Doping only moves the Fermi level in the static crystal's bands, which is crude at 10²¹ per cm³. Phonon drag and polarons are left out, and whether the crystal can be so doped or so heated isn't calculated.", "The remaining notes are on the crystal's structure and ground state.", "The gap in r²SCAN is typically 20 to 30% too narrow, by our tests."], "caution": "Some of these results are doubtful; see the notes after them.", "values": {"net_doping_per_cm3": [1e+18, 1e+19, 1e+20, 1e+21], "seebeck_coefficient_microvolt_per_K": {"300 K": [731, 533, 335, 140], "600 K": [802, 604, 406, 211], "900 K": [848, 649, 451, 255]}, "seebeck_coefficient_with_scattering_by_density_of_states_microvolt_per_K": {"300 K": [711, 513, 316, 115], "600 K": [760, 562, 364, 163], "900 K": [800, 602, 404, 206]}, "seebeck_coefficient_by_axis_microvolt_per_K": {"best conducting": {"300 K": [735, 537, 338, 134], "600 K": [795, 596, 398, 202], "900 K": [839, 640, 442, 246]}, "second": {"300 K": [699, 501, 305, 175], "600 K": [841, 643, 445, 251], "900 K": [878, 680, 482, 284]}, "third": {"300 K": [744, 546, 351, 144], "600 K": [801, 603, 406, 216], "900 K": [859, 661, 463, 270]}}, "conductivity_over_relaxation_time_1e18_per_ohm_m_s": {"300 K": [0.0055, 0.055, 0.55, 5.2], "600 K": [0.0042, 0.042, 0.42, 3.9], "900 K": [0.0032, 0.032, 0.32, 3.0]}, "conductivity_over_relaxation_time_by_axis_1e18_per_ohm_m_s": {"best conducting": {"300 K": [0.013, 0.13, 1.3, 12], "600 K": [0.0095, 0.095, 0.94, 8.7], "900 K": [0.0069, 0.069, 0.69, 6.5]}, "second": {"300 K": [0.0022, 0.022, 0.21, 1.7], "600 K": [0.0018, 0.018, 0.18, 1.8], "900 K": [0.0016, 0.016, 0.16, 1.6]}, "third": {"300 K": [0.0017, 0.017, 0.17, 1.5], "600 K": [0.0014, 0.014, 0.14, 1.3], "900 K": [0.0011, 0.011, 0.11, 1.0]}}, "fermi_level_below_the_valence_band_top_eV": {"300 K": [-0.16, -0.1, -0.04, 0.03], "600 K": [-0.38, -0.26, -0.14, -0.01], "900 K": [-0.62, -0.44, -0.26, -0.07]}, "conductivity_mass_in_electron_masses": {"300 K": [5.1, 5.1, 5.1, 5.4], "600 K": [6.6, 6.6, 6.7, 7.1], "900 K": [8.8, 8.8, 8.8, 9.3]}, "seebeck_mass_in_electron_masses": {"300 K": [6.3, 6.3, 6.2, 5.5], "600 K": [5.5, 5.5, 5.4, 5.3], "900 K": [5.2, 5.2, 5.2, 5.1]}, "highest_power_factor_over_relaxation_time_1e10_W_per_m_K2_s": {"300 K": 11, "600 K": 18, "900 K": 20}, "doping_at_that_power_factor_per_cm3": {"300 K": 7e+20, "600 K": 1e+21, "900 K": 1e+21}, "seebeck_coefficient_at_that_power_factor_microvolt_per_K": {"300 K": 175, "600 K": 211, "900 K": 255}, "gap_of_these_bands_eV": 2.15}, "structure": {"cell": {"a": 7.676, "b": 5.371, "c": 7.655, "beta": 96.28}, "sites": [["Lu", "4e", 0.1364, 0.2327, 0.3794], ["Bi", "4e", 0.338, 0.7309, 0.1768], ["O", "4e", 0.1036, 0.5154, 0.1702], ["O", "4e", 0.1672, 0.0179, 0.108], ["O", "4e", 0.3272, 0.5855, 0.9235], ["O", "4e", 0.4165, 0.0971, 0.8222]], "relaxed_in": "r²SCAN", "starting_structure": "a guess, made by putting other elements into another crystal's structure, and relaxing or resizing it with learned potentials"}, "ground_state": {"method": "r²SCAN", "program": "dft", "energy_above_hull_meV_per_atom": 0, "magnetic_order": "none"}, "notes_on_the_results": {"notes": ["The holes are so heavy that they may hop rather than move in bands, which the calculation assumes.", "The bands are r²SCAN's, corrected by a fit to HSE06's own levels at 50 k-points. Near the edges the fit misses a point that is left out of it by about 19 meV, on average.", "The bands have a gap of 2.15 eV, against a gap of 1.12 eV in r²SCAN with spin–orbit coupling.", "Within 0.3 eV of their top, the valence bands have maxima at the zone-boundary point k = (0.5, 0, 0) (one valley), at the zone-boundary point k = (0, 0, 0.5) (one valley, 0.08 eV lower), at the zone-boundary point k = (0, 0, 0.5) (one valley, shared by 2 bands, 0.12 eV lower), at the zone-boundary point k = (0, 0, 0.5) (one valley, 0.26 eV lower) and further off at other points. Here k is in the reciprocal axes of the conventional cell. Near the valence band's top the fit misses one of HSE06's own levels by 53 meV, so a valley there may be only the fit's, and the holes' masses and coefficients may be well off. Valleys with a barrier of under 15 meV between them count as one.", "The highest power factor is sought among the dopings of 10¹⁷ to 10²¹ per cm³ that give the coefficient the carriers' own sign, and leave the Fermi level within 0.5 eV of the gap. At 600 and 900 K it is still rising at one of those limits."]}, "run_times": {"this_property": ["r²SCAN+SOC single point with band energies, 5 runs (24 atoms, 32 k-points): from 13 s (bands at 8 k-points) to 75 s (bands at 58 k-points) on 16 vCPUs, summing to 3.8 min.", "Gaussian-process model of a hybrid's correction to the bands, 4 runs: 1 to 2 s each on 4 vCPUs (Intel Xeon), summing to 5 s.", "HSE06+SOC single point with band energies, 7 runs (24 atoms, 18 k-points, bands at 6 k-points, light settings): 1.7 to 4.9 min each on 32 vCPUs, summing to 19 min.", "BoltzTraP2, band interpolation and Boltzmann transport (24 atoms, 29 bands, 138 irreducible k-points): 6 s on 4 vCPUs (Intel Xeon).", "BoltzTraP2, band interpolation and search for valleys (24 atoms, 29 bands, 138 irreducible k-points): 2 s on 4 vCPUs (Intel Xeon).", "Together these used 11 vCPU-hours."]}}